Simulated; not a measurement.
{"formula": "SrTiO3", "space_group": "Pm-3m", "property": "the electronic and static permittivities, Born charges and optical vibrations at Γ", "method": {"name": "the dielectric response, starting from the crystal as relaxed in r²SCAN+D3", "program": "our DFT code", "run_in": "r²SCAN+D3", "as_run": ["Our DFT code calculated the response to a field and the vibrations at Γ by perturbation theory in r²SCAN+D3, for the relaxed crystal."], "by_quantity": ["birefringence: r²SCAN+D3, of the electrons alone, at long wavelengths; in size", "refractive index: r²SCAN+D3, of the electrons alone, at long wavelengths"], "in_general": "Perturbation theory gives the electronic permittivity and, except in most magnets, the Born charges. Where it can't take the ground state's functional, another stands in. Harmonic vibrations give the ions' part. Against measurements, r²SCAN's electronic permittivity was typically 5% off (HSE06's 2%), at worst 31% high or 66% low, and the top frequency 3%. Across 120 crystals, r²SCAN's static permittivity was typically 4% off below 20, and 21% above. Our DFT code gives the electrons' response and force constants. A repeat uses VASP. Our own scripts take slopes where runs give only forces or Berry phases, impose symmetry and sum rules, find the modes, and apply Gonze and Lee's formulas."}, "notes": ["Our DFT code calculated the response to a field and the vibrations at Γ by perturbation theory in r²SCAN+D3, for the relaxed crystal."], "caution": "Some of these results are doubtful; see the notes after them.", "values": {"electronic_permittivity": 5.62, "static_permittivity": null, "refractive_index": 2.371, "birefringence": 0, "lowest_optical_vibration_at_Γ_in_cm⁻¹": -51, "highest_vibration_at_Γ_without_the_longitudinal_shift_in_cm⁻¹": 545, "highest_vibration_at_Γ_with_the_longitudinal_shift_in_cm⁻¹": 785}, "structure": {"cell": {"a": 3.895}, "sites": [["Sr", "1a", 0, 0, 0], ["Ti", "1b", 0.5, 0.5, 0.5], ["O", "3c", 0, 0.5, 0.5]], "relaxed_in": "r²SCAN+D3", "starting_structure": "a measured one from the Crystallography Open Database"}, "notes_on_the_results": {"notes": ["Electronic permittivity ε∞, with the ions held: 5.62. Well below the gap and above the vibrations, the mean gives a refractive index of 2.371.", "Born charges in e, as means over directions: Sr +2.52, Ti +7.13, O −3.22 (principal values −5.67, −1.99 and −1.99).", "The static permittivity is too unsure to count as a result. A polar vibration, at 51i cm⁻¹, is too near zero to tell whether the crystal would distort, since for such a vibration a real frequency under 55 cm⁻¹ can't be told from an imaginary one. From the electrons and the real vibrations alone, the static permittivity would be 9.09.", "Optical vibrations at Γ, without the longitudinal shift, in cm⁻¹: 51i* (×3), 166* (×3), 250 (×3), 545* (×3). Those marked * are infrared-active. The lowest one's kinetic energy is 69% O and 26% Ti, and the highest one's 100% O. With the field that a long polar wave brings, the highest frequency in any direction is 785 cm⁻¹, and that vibration's kinetic energy is 78% O and 20% Ti."], "on_the_method": {"caveats": ["The static permittivity is too unsure to count as a result. A polar vibration, at 51i cm⁻¹, is too near zero to tell whether the crystal would distort, since for such a vibration a real frequency under 55 cm⁻¹ can't be told from an imaginary one."]}}, "run_times": {"this_calculation": ["Our DFT code, r²SCAN+D3 DFPT Γ-point phonons, permittivity and Born charges with their ground state (5 atoms, 256 k-points, 256-point k-mesh for the field's response in a reduced basis): 98 s on 4 vCPUs (Intel Xeon)."]}}